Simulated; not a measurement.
{"formula": "Mn4AuC2As", "space_group": "P-6m2", "property": "relaxed structure and formation energy", "method": {"name": "r²SCAN", "program": "dft", "known_error": "On magnetic metals in our tests, it missed measured formation enthalpies by 0.08 eV per atom and volumes by 2% on average. Its competing phases and elements may have used any of our builds. Put on one zero, their energies agreed within 0.13 meV per atom in nine of ten, but about one magnetic run in fifty ended in another state."}, "notes": ["A learned potential took the relaxation's first steps, and DFT finished it. No distortion of lower symmetry was looked for, except any that an order of spins or orbitals brings, so the crystal may be unstable against one.", "The values with spin–orbit coupling rest on a further run, with no atom moved and the spins started along c. All the others leave it out.", "The hull is built from a list of measured and predicted phases of these elements, in the same method. Most of those were relaxed by a learned potential and then loosely by DFT, which in a few left the potential's cell as it was.", "In our tests the cohesive energies of 22 transition metals missed by 0.4 eV per atom on average, and a compound carries its elements' errors in proportion.", "The states at the Fermi level are averaged over about 0.1 eV.", "A label such as Mn1 counts that element's sites, in the structure's order.", "Our list of phases has no other structure of this formula, so none was compared.", "r²SCAN can give a metal moments that are too large, or that the real one lacks, and can choose the wrong order."], "caution": "Some of these results are doubtful; see the notes after them.", "values": {"formation_energy_eV_per_atom": -0.069, "energy_above_hull_meV_per_atom": 201, "cohesive_energy_eV_per_atom": 4.37, "band_gap_eV": 0.0, "states_at_fermi_level_per_eV_per_atom": 0.13, "unenhanced_sommerfeld_coefficient_mJ_per_K2_per_mol_of_atoms": 0.32, "density_g_per_cm3": 9.06, "volume_Å3_per_atom": 11.81, "magnetic_order": "ferrimagnetic", "kind_of_order_is_decided_in_this_method": false, "net_moment_μB_per_formula_unit": 0.02, "formation_energy_with_spin_orbit_eV_per_atom": -0.072, "band_gap_with_spin_orbit_eV": 0.0, "states_at_fermi_level_with_spin_orbit_per_eV_per_atom": 0.14, "dimensions_of_bonding": 3, "is_polar": false, "nearest_neighbours_Å": {"Mn–C": 1.97, "Mn–As": 2.47, "Mn–Au": 2.78}, "neighbours": {"Mn1": "3 C at 2.08 Å, 3 As at 2.47 Å and 9 Mn (3 at 2.68 and 6 at 3.03 Å) [MnC₃As₃ octahedron, angles 76 to 95°]", "Mn2": "3 C at 1.97 Å, 9 Mn (3 at 2.68 and 6 at 3.03 Å) and 3 Au at 2.78 Å", "Au": "6 Mn at 2.78 Å and 6 Au at 3.03 Å [anticuboctahedron]", "C": "6 Mn (3 at 1.97 and 3 at 2.08 Å)", "As": "6 Mn at 2.47 Å"}, "lowest_mixture_of_other_formulas": [{"formula": "Mn2Au", "space_group": "I4/mmm", "share_of_atoms": 0.375, "formation_energy_eV_per_atom": -0.344, "structure_is_from": "the Materials Project"}, {"formula": "Mn3As2", "space_group": "Ibam", "share_of_atoms": 0.312, "formation_energy_eV_per_atom": -0.43, "structure_is_from": "our own calculations"}, {"formula": "C", "share_of_atoms": 0.219}, {"formula": "Mn2C", "space_group": "Pnnm", "share_of_atoms": 0.094, "formation_energy_eV_per_atom": -0.077, "structure_is_by_analogy": true}], "energy_above_that_mixture_meV_per_atom": 201}, "structure": {"cell": {"a": 3.032, "c": 11.865}, "sites": [["Mn", "2g", 0, 0, 0.3531], ["Mn", "2h", "1/3", "2/3", 0.1816], ["Au", "1a", 0, 0, 0], ["C", "2i", "2/3", "1/3", 0.2579], ["As", "1d", "1/3", "2/3", 0.5]], "relaxed_in": "r²SCAN", "before_relaxation": {"source": "a calculated one from the Open Quantum Materials Database", "space_group": "P-6m2", "cell": {"a": 3, "c": 12.002}, "sites": [["Mn", "2g", 0, 0, 0.3488], ["Mn", "2h", "1/3", "2/3", 0.1833], ["Au", "1a", 0, 0, 0], ["C", "2i", "2/3", "1/3", 0.2616], ["As", "1d", "1/3", "2/3", 0.5]]}}, "notes_on_the_results": {"notes": ["Another order lies about as low in the rougher runs, and the net moment is small, so the kind of order isn't decided.", "Through its 3 C and 3 As, Mn1 shares a face with 1 Mn, edges with 9 Mn, and corners with 9 Mn (Mn–C/As–Mn 138 to 175°). Through its 3 C, Mn2 shares edges with 3 Mn, and corners with 9 Mn (Mn–C–Mn 101 to 175°). That count leaves out Au.", "The formation energy is relative to antiferromagnetic δ-Mn (lower in r²SCAN than its usual form), fcc Au, graphite and black As (not its usual form).", "Its opposed Mn moments are equal, as in an antiferromagnet, and it counts as ferrimagnetic only because no symmetry relates their sites.", "Against the structure on which the magnetic orders were first compared, the lowest one's relaxation strains the crystal by up to 2.9% and shifts atoms by up to 0.05 Å.", "It has no gap, as the valence and conduction bands overlap, by at least 0.64 eV.", "With spin–orbit coupling it has no gap, as the valence and conduction bands, of both spins together, overlap by at least 0.68 eV. Without it there is none, as they overlap by at least 0.64 eV. The two overlaps come from different k-points, so a change in them needn't all be the coupling's."]}, "run_times": {"relaxation_and_ground_state": ["The learned potential PET-OMat, first guess at the structure, which DFT may not use (8 atoms): 9 s on 4 vCPUs (AMD EPYC).", "r²SCAN single point, 20 runs: from 16 s (8 atoms, 128 k-points, spin-polarised) to 93 s (8 atoms, 1,156 k-points, spin-polarised) on 4 vCPUs (Intel Xeon), summing to 12 min.", "r²SCAN single point, 14 runs (spin-polarised): from 18 s (16 atoms, 216 k-points, light settings) to 55 s (16 atoms, 648 k-points) on 16 vCPUs (Intel Xeon), summing to 8.0 min.", "r²SCAN relaxation, 8 runs (spin-polarised): from 18 s (8 atoms, 441 k-points, 7 steps) to 2.0 min (16 atoms, 294 k-points, 5 steps) on 16 vCPUs (Intel Xeon), summing to 7.2 min.", "r²SCAN relaxation (8 atoms, 441 k-points, 7 steps): 31 s on 4 vCPUs (Intel Xeon).", "r²SCAN single point with band energies, 2 runs (8 atoms, 1,296 k-points, spin-polarised): 37 s (bands at 216 k-points) and 60 s (bands at 562 k-points) on 16 vCPUs (Intel Xeon).", "r²SCAN single point with band energies, 2 runs (8 atoms, 1,296 k-points, spin-polarised): 64 s (bands at 21 k-points) and 70 s (bands at 12 k-points) on 4 vCPUs (Intel Xeon).", "r²SCAN single point with density of states (8 atoms, 300 k-points, 2,400-point k-mesh for the density of states, spin-polarised): 15 s on 16 vCPUs (Intel Xeon).", "r²SCAN+SOC single point with density of states (8 atoms, 300 k-points, 2,400-point k-mesh for the density of states): 42 s on 16 vCPUs (Intel Xeon).", "r²SCAN+SOC single point with band energies (8 atoms, 300 k-points, bands at 15 k-points): 63 s on 4 vCPUs (Intel Xeon).", "Together these used 5.8 vCPU-hours."]}}